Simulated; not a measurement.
{"formula": "Zr6TiAs2", "space_group": "P-62m", "property": "orbital make-up of the electronic states", "method": {"name": "r²SCAN, with Löwdin's projections of the states", "program": "our DFT code", "known_error": "In our tests on 61 crystals, our DFT code and VASP agreed within 0.05 eV on a centre and 1 point on a share nine times in ten, but another choice of orbitals often changes a share by 10 to 60% of itself, and typically moves a centre by 0.1 eV, or by 0.3 for an early metal's d and 0.7 for a metal's p."}, "notes": ["Our DFT code projects the states on free atoms' orbitals, made orthogonal by Löwdin's method, and our own script averages over energy, so counts and shares are approximate.", "A shell's centre is the mean energy of the middle 80% of its filled states, over all its element's atoms, and its marks are the means around their 10% and 90% points. Its count includes its share of the bonds, so a formally empty shell has one too.", "Energies are from the Fermi level, and states are counted down to −17 eV. A shell may have gaps between its marks, so its centre is a mean and needn't be a level. Weight in a distant band can pull a mark far out, and the centre too.", "Densities of states are of both spins, and are converged to about 5%, except beside narrow peaks and in dips. Those at the Fermi level are averaged over about 0.1 eV, so beside a steep edge they take in its tail.", "The rest of the states lies in shells that aren't named, such as most elements' outer s, or in no orbital, as between the atoms. Most metals' empty p shells aren't projected on, so their neighbours' counts and shares take in part of that weight."], "structure": {"cell": {"a": 7.425, "c": 3.864}, "sites": [["Zr", "3f", 0.4154, 0, 0], ["Zr", "3g", 0.7477, 0, 0.5], ["Ti", "1a", 0, 0, 0], ["As", "2d", "1/3", "2/3", 0.5]], "relaxed_in": "r²SCAN", "starting_structure": "a calculated one from the Open Quantum Materials Database"}, "values": {"filled_shells": {"Zr 4d": {"electrons_per_atom": 3.1, "centre_eV": -1.67, "lower_mark_eV": -4.4, "upper_mark_eV": -0.4}, "Ti 3d": {"electrons_per_atom": 3.0, "centre_eV": -1.32, "lower_mark_eV": -2.2, "upper_mark_eV": -0.4}, "As 4s": {"electrons_per_atom": 1.5, "centre_eV": -11.69, "lower_mark_eV": -12.0, "upper_mark_eV": -10.2}, "As 4p": {"electrons_per_atom": 3.8, "centre_eV": -3.87, "lower_mark_eV": -5.0, "upper_mark_eV": -1.9}}, "states_at_the_fermi_level_per_eV_per_atom": 0.52, "mean_states_per_eV_per_atom_in_ranges_from_the_fermi_level": {"−1.5 to 0 eV": 1.02, "−0.3 to 0 eV": 0.73, "0 to 0.3 eV": 0.73, "0 to 1.5 eV": 0.76}, "shares_at_the_fermi_level_percent": {"Zr 4d": 78, "Ti 3d": 12, "As 4p": 3, "the rest": 7}, "states_at_the_fermi_level_per_eV_per_atom_of_its_element": {"Zr 4d": 0.6, "Ti 3d": 0.55, "As 4s": 0.004, "As 4p": 0.07}}, "ground_state": {"method": "r²SCAN", "program": "our DFT code", "energy_above_hull_meV_per_atom": 99, "magnetic_order": "none"}, "notes_on_the_results": {"notes": ["Within 1.5 eV of the Fermi level the density of states, per eV and atom and averaged over about 0.1 eV, is highest (1.43) at −0.75 eV. It stays above half of that from −2.08 to −0.12 eV, which reaches beyond those 1.5 eV. Within 1.5 eV of the Fermi level it is lowest (0.49) at +1.05 eV."]}, "run_times": {"this_property": ["Our DFT code, r²SCAN single point with density of states (9 atoms, 324 k-points, 1,700-point k-mesh for the density of states): 15 s on 16 vCPUs (AMD EPYC)."]}}